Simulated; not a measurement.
{"formula": "Mg4ZrTa3N8", "space_group": "R-3m", "property": "optical response and colour of a metal", "method": {"name": "r²SCAN", "program": "dft", "known_error": "In our tests on 21 metals, its reflectance near 633 nm missed the measured one by 4 percentage points in the median, but by 19 to 28 in copper, TiN and AuAl₂, and in an earlier test by 38 in VN."}, "notes": ["The spectrum is that of independent particles, without local fields or spin–orbit coupling. The free electrons' damping isn't calculated, but taken as 0.1 eV. The transitions between bands are smeared by 0.1 eV, and their lifetimes, which would smooth peaks and dips, are left out.", "A reflectance is a flat surface's at normal incidence, and the colour is that of its mirror reflection in daylight. They and ε are means over polarisations. The film is free-standing and has that mean ε, and the sunlight is AM1.5G. The sphere is far smaller than the wavelength, and a value for a range is a mean over photon energy. The dip is the lowest clear local minimum from 390 to 750 nm, and its place is only rough.", "The lowest plasmon is taken as the first energy at which ε₁ rises through zero with an ε₂ under 2, or under 5 if that zero is sharp. The strongest peak of energy loss can lie far higher."], "structure": {"cell": {"a": 6.172, "c": 15.453}, "sites": [["Mg", "3a", 0, 0, 0], ["Mg", "9e", 0.5, 0, 0], ["Zr", "3b", 0, 0, 0.5], ["Ta", "9d", 0.5, 0, 0.5], ["N", "6c", 0, 0, 0.2475], ["N", "18h", 0.1627, 0.8373, 0.0859]], "relaxed_in": "r²SCAN", "starting_structure": "a calculated one from the Alexandria database"}, "values": {"unscreened_plasma_energy_of_free_electrons_eV": 4.71, "least_unscreened_plasma_energy_over_polarisations_eV": 2.77, "polarisation_of_plasmon_and_onset": "across c", "lowest_plasmon_eV": 2.02, "interband_onset_eV": null, "width_of_clear_window_above_plasmon_eV": 0.84, "reflectance_percent": {"450 nm": 21, "550 nm": 9, "633 nm": 36, "650 nm": 46}, "permittivity_at_633_nm": {"ε1": 1.3, "ε2": 0.47}, "dip_in_reflectance": {"wavelength_nm": 580, "reflectance_percent": 6}, "interband_ε2": {"0.5 eV": 16, "0.75 eV": 3.3, "1 eV": 1.1, "1.25 eV": 0.51, "1.5 eV": 0.24, "2 eV": 0.17, "3 eV": 2.7, "5 eV": 2.6}, "colour_CIELAB": {"L*": 41, "a*": 29, "b*": -20, "C*": 35}, "sunlight_absorbed_by_an_opaque_piece_percent": 51, "daylight_through_a_10_nm_film_percent": 94, "width_of_hyperbolic_range_eV": 0.75, "absorption_of_a_small_sphere_in_water_um2_per_um3": {"400 to 700 nm": 7.0, "700 to 1350 nm": 25}, "mean_interband_ε2_from_800_to_2500_nm": 2.6}, "ground_state": {"method": "r²SCAN", "program": "dft", "energy_above_hull_meV_per_atom": 85, "magnetic_order": "none"}, "notes_on_the_results": {"notes": ["The free electrons' plasma energy is 4.71 eV (5.4 across c and 2.8 along c). The plasmon is given for light polarised across c, where the crystal conducts best. With the transitions between bands, the lowest plasmon lies at 2.02 eV, where that polarisation's ε₁ rises through zero and ε₂, with the free electrons' part, is 0.54. By axis, the lowest plasmons are: 2.02 eV across c and 1.14 eV along c.", "Up to 8 eV, the mean ε₂ of the transitions between bands has a local peak of 9.5 at 3.4 eV. For light polarised across c, the ε₂ of the transitions between bands is already over 1 at 0.3 eV, the lowest energy that is looked at, so no onset is given. But it falls under 1 higher up. Counting only energies below 5 eV, it stays there longest from 1.12 eV, and that stretch ends at 2.85 eV. It stays under 1 from the plasmon up to 2.85 eV, which is a clear window of 0.84 eV.", "At 633 nm, by axis, ε is −0.61 + 0.58i across c and 5.0 + 0.25i along c. Depending on the polarisation, it reflects 46% across c and 15% along c, a contrast of 31 points.", "Between 0.5 and 5 eV, a small sphere of it in water absorbs with its most prominent peak at 1.73 eV, where its cross-section for each volume is 162 μm² per μm³ and ε is −3.5 + 0.76i for the polarisation that absorbs most. The sphere's plasmon needs ε₁ near −3.5 and a small ε₂.", "From 1.21 eV to 1.96 eV the crystal is hyperbolic: ε₁ is negative for one polarisation and positive for another, and in both larger in size than ε₂. The loss matters least at 1.45 eV, where ε is −8.7 + 1.3i across c and 2.7 + 0.40i along c. Its lower end is set by the positive ε₁, and just beyond it ε is 0.68 + 0.72i along c. Its upper end is set by the negative ε₁, and just beyond it ε is −0.49 + 0.57i across c."]}, "run_times": {"this_property": ["r²SCAN single point with independent-particle optics (16 atoms, 7×7×7 k-mesh, 144 bands, k·p interpolation between the k-points): 77 s on 4 vCPUs (AMD EPYC)."]}}